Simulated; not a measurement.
{"formula": "Sc4TiPd5", "space_group": "P4/mmm", "property": "relaxed structure and formation energy", "method": {"name": "r²SCAN", "program": "dft", "known_error": "On alloys and other crystals with few anions or none in our tests, it missed measured formation enthalpies by 0.05 eV per atom and volumes by 1.5% on average. Its competing phases and elements may have used any of our builds. Put on one zero, their energies agreed within 0.13 meV per atom in nine of ten, but about one magnetic run in fifty ended in another state."}, "notes": ["A learned potential took the relaxation's first steps, and DFT finished it. No distortion of lower symmetry was looked for, except any that an order of spins or orbitals brings, so the crystal may be unstable against one.", "The hull is built from a list of measured and predicted phases of these elements, in the same method. Most of those were relaxed by a learned potential and then loosely by DFT, which in a few left the potential's cell as it was.", "In our tests the cohesive energies of 22 transition metals missed by 0.4 eV per atom on average, and a compound carries its elements' errors in proportion.", "The states at the Fermi level are averaged over about 0.1 eV.", "A label such as Sc1 counts that element's sites, in the structure's order.", "The formation energy is relative to hcp Sc (ferromagnetic in r²SCAN, unlike the real metal; the moments lower that metal by about 40 meV per Sc atom), ω-Ti (lower in r²SCAN than its usual form) and fcc Pd (ferromagnetic in r²SCAN, unlike the real metal; the moments lower that metal by about 10 meV per Pd atom).", "Our list of phases has no other structure of this formula, so none was compared.", "r²SCAN can give a metal moments that are too large, or that the real one lacks, and can choose the wrong order."], "caution": "Some of these results are doubtful; see the notes after them.", "structure": {"cell": {"a": 3.276, "c": 16.264}, "sites": [["Sc", "2g", 0, 0, 0.1941], ["Sc", "2g", 0, 0, 0.3978], ["Ti", "1a", 0, 0, 0], ["Pd", "1d", 0.5, 0.5, 0.5], ["Pd", "2h", 0.5, 0.5, 0.0896], ["Pd", "2h", 0.5, 0.5, 0.2954]], "relaxed_in": "r²SCAN", "before_relaxation": {"source": "a calculated one from the Alexandria database", "space_group": "P4/mmm", "cell": {"a": 3.241, "c": 16.843}, "sites": [["Sc", "2g", 0, 0, 0.1948], ["Sc", "2g", 0, 0, 0.3982], ["Ti", "1a", 0, 0, 0], ["Pd", "1d", 0.5, 0.5, 0.5], ["Pd", "2h", 0.5, 0.5, 0.0909], ["Pd", "2h", 0.5, 0.5, 0.2972]]}}, "values": {"formation_energy_eV_per_atom": -0.812, "energy_above_hull_meV_per_atom": 31, "cohesive_energy_eV_per_atom": 4.94, "band_gap_eV": 0.0, "states_at_fermi_level_per_eV_per_atom": 0.76, "unenhanced_sommerfeld_coefficient_mJ_per_K2_per_mol_of_atoms": 1.79, "density_g_per_cm3": 7.23, "volume_Å3_per_atom": 17.46, "magnetic_order": "ferromagnetic", "kind_of_order_is_decided_in_this_method": false, "net_moment_μB_per_formula_unit": 1.02, "dimensions_of_bonding": 3, "is_polar": false, "nearest_neighbours_Å": {"Ti–Pd": 2.74, "Sc–Pd": 2.84}, "neighbours": {"Sc1": "8 Pd (4 at 2.84 and 4 at 2.87 Å), 1 Ti at 3.16 Å and 5 Sc (4 at 3.28 and 1 at 3.31 Å)", "Sc2": "8 Pd at 2.85 Å and 6 Sc (4 at 3.28, 1 at 3.31 and 1 at 3.32 Å)", "Ti": "8 Pd at 2.74 Å, 2 Sc at 3.16 Å and 4 Ti at 3.28 Å", "Pd1": "8 Sc at 2.85 Å and 6 Pd (4 at 3.28 and 2 at 3.33 Å)", "Pd2": "4 Ti at 2.74 Å, 4 Sc at 2.87 Å and 6 Pd (1 at 2.92, 4 at 3.28 and 1 at 3.35 Å)", "Pd3": "8 Sc (4 at 2.84 and 4 at 2.85 Å) and 6 Pd (4 at 3.28, 1 at 3.33 and 1 at 3.35 Å)"}, "lowest_mixture_of_other_formulas": [{"formula": "ScPd", "space_group": "Pm-3m", "share_of_atoms": 0.5, "formation_energy_eV_per_atom": -0.908, "structure_is_from": "the Materials Project"}, {"formula": "Sc3Pd4", "space_group": "R-3", "share_of_atoms": 0.35, "formation_energy_eV_per_atom": -0.918, "structure_is_by_analogy": true}, {"formula": "Ti2Pd", "space_group": "I4/mmm", "share_of_atoms": 0.15, "formation_energy_eV_per_atom": -0.453, "structure_is_from": "the Materials Project"}], "energy_above_that_mixture_meV_per_atom": 31}, "notes_on_the_results": {"notes": ["The magnetic order is undecided, since the lowest states are too close to rank with confidence."]}, "run_times": {"relaxation_and_ground_state": ["The learned potential PET-MAD, first guess at the structure, which DFT may not use (10 atoms): 10 s on 4 vCPUs (AMD EPYC).", "r²SCAN single point, 4 runs (10 atoms): from 11 s (256 k-points, light settings) to 38 s (484 k-points, spin-polarised) on 4 vCPUs (AMD EPYC), summing to 81 s.", "r²SCAN single point, 12 runs (spin-polarised): from 14 s (20 atoms, 128 k-points, light settings) to 1.9 min (40 atoms, 128 k-points) on 16 vCPUs (AMD EPYC), summing to 8.1 min.", "r²SCAN relaxation, 6 runs (spin-polarised): from 20 s (10 atoms, 256 k-points, 5 steps) to 3.4 min (40 atoms, 128 k-points, 5 steps) on 16 vCPUs (AMD EPYC), summing to 7.0 min.", "r²SCAN single point with band energies (10 atoms, 512 k-points, bands at 141 k-points, spin-polarised): 23 s on 16 vCPUs (AMD EPYC).", "Together these used 4.2 vCPU-hours."]}}